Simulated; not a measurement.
{"formula": "Ac6NpO12", "space_group": "R-3", "property": "band gap", "method": {"name": "HSE06, without phonons or spin–orbit coupling", "program": "dft", "known_error": "We have no test on such magnets, and in our tests on four magnetic dioxides of actinides HSE06 missed the measured gap by 0.3 eV on average."}, "notes": ["The least direct gap is taken within one spin.", "HSE06's band edges were sought on its k-mesh, at points where the ground state's bands lie at or near their edges, and where its own levels pointed to a narrower gap. So a place that symmetry doesn't fix is usually taken from those bands, and is only rough.", "Spin–orbit coupling, which is left out, splits a partly filled f shell, and may change this gap markedly.", "Coordinates of k are in the reciprocal axes of the conventional cell.", "The remaining notes are on the crystal's structure and ground state.", "A partly filled 5f shell has several states in r²SCAN, and a calculation can end in one that is up to 0.1 eV per atom above the lowest, with another gap and another ranking of the magnetic orders.", "The ground state's moments on neptunium are the spins alone, without the orbital moments that spin–orbit coupling brings. The real moments on neptunium, and their order, may be quite different, or they may vanish.", "r²SCAN puts the filled 5f levels of neptunium too high and the empty ones too low, so the real gap may be much wider than r²SCAN's, as it was by 1.5 to 2 eV in our tests of three dioxides.", "r²SCAN can choose the wrong magnetic order, or give one to a crystal that really has none."], "caution": "The crystal's structure or ground state is in some doubt; see the notes after the results.", "values": {"band_gap_eV": 3.67, "gap_type": "indirect, but nearly direct", "valence_top_at": "near k = (0.33, 0.33, 0)", "conduction_bottom_at": "zone-boundary point k = (0.5, 0, 0.5)", "least_direct_gap_eV": 3.69, "least_direct_gap_at": "zone-boundary point k = (0.5, 0.5, 0)", "band_gap_with_spin_orbit_eV": null}, "structure": {"cell": {"a": 10.79, "c": 10.315}, "sites": [["Ac", "18f", 0.046, 0.2535, 0.6489], ["Np", "3a", 0, 0, 0], ["O", "18f", 0.0379, 0.2273, 0.4047], ["O", "18f", 0.0407, 0.1828, 0.8953]], "relaxed_in": "r²SCAN", "starting_structure": "a calculated one from the Alexandria database"}, "ground_state": {"method": "r²SCAN", "program": "dft", "energy_above_hull_meV_per_atom": 0, "band_gap_eV": 2.23, "band_gap_with_spin_orbit_eV": 1.88, "magnetic_order": "ferromagnetic", "kind_of_order_is_decided_in_this_method": false}, "notes_on_the_results": {"notes": ["Both edges belong to the majority spin.", "HSE06 with spin–orbit coupling isn't set up here for magnets. The change that the coupling makes in r²SCAN would leave a gap of 3.32 eV, but what it does to this partly filled shell there needn't hold in HSE06.", "The remaining notes are on the crystal's structure and ground state.", "The magnetic order is undecided, since the lowest states are too close to rank with confidence. The spins lie 7.1 Å or more apart and hardly couple, so they would be paramagnetic at all but the lowest temperatures."]}, "run_times": {"this_property": ["HSE06 single point with band energies, 2 runs (19 atoms, 3×3×3 k-mesh, bands at 2 k-points, spin-polarised): 5.0 to 8.9 min each on 32 vCPUs (AMD EPYC).", "PBEsol+U single point, 2 runs (19 atoms, 2×2×2 k-mesh, spin-polarised): 9 to 20 s each on 4 vCPUs.", "PBEsol+U search for the lowest filling of the orbitals (19 atoms, 2×2×2 k-mesh, spin-polarised, light settings): 5.4 min on 4 vCPUs (Intel Xeon 6975P-C).", "Together these used 7.8 vCPU-hours."]}}